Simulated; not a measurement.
{"formula": "ScPt2Si3", "space_group": "C2/m", "property": "electric field gradients and quadrupole couplings", "method": {"name": "r²SCAN", "program": "dft", "known_error": "These runs use's own PAW data, which differ from the ground state's."}, "notes": ["The gradients are for atoms at rest. Vzz is the tensor's principal value of largest size. A coupling is the size of eQVzz/h, for the isotope's tabulated quadrupole moment Q (Stone, IAEA, INDC(NDS)-0833, 2021). A site's number counts its element's sites in the structure's order.", "Spin–orbit coupling is left out, which can move the gradients at and beside Pt. In our tests it moved some heavy elements' by next to nothing, and Bi's in Bi₂Se₃ by over half."], "caution": "Some of these results are doubtful; see the notes after them.", "values": {"sites": {"Sc": {"Vzz_1e21_V_per_m2": 0.96, "asymmetry": 0.61, "isotope": "45Sc", "quadrupole_coupling_size_MHz": 5.11, "highest_NQR_line_MHz": 1.05}, "Pt1": {"Vzz_1e21_V_per_m2": -12.4, "asymmetry": 0.01, "Vzz_axis": "at 54° to its shortest bond (to Si)"}, "Pt2": {"Vzz_1e21_V_per_m2": -13.0, "asymmetry": 0.99}, "Si1": {"Vzz_1e21_V_per_m2": -2.62, "asymmetry": 0.09}, "Si2": {"Vzz_1e21_V_per_m2": 3.74, "asymmetry": 0.49}}}, "structure": {"cell": {"a": 5.67, "b": 5.603, "c": 12.69, "beta": 102.82}, "sites": [["Sc", "4i", 0.1526, 0, 0.7956], ["Pt", "4g", 0, 0.2505, 0], ["Pt", "4i", 0.4153, 0, 0.304], ["Si", "4i", 0.3076, 0, 0.117], ["Si", "8j", 0.1719, 0.2167, 0.4074]], "relaxed_in": "r²SCAN", "starting_structure": "a calculated one from the Alexandria database"}, "ground_state": {"method": "r²SCAN", "program": "dft", "energy_above_hull_meV_per_atom": 39, "magnetic_order": "none"}, "notes_on_the_results": {"notes": ["By Löwdin's projections in the DFT code, Pt1's d orbitals hold 8.96 electrons, and dxy + dx²−y² − (dxz + dyz)/2 − dz² is −0.04, with z along the axis of Vzz; Pt2's d orbitals hold 8.94 electrons, and dxy + dx²−y² − (dxz + dyz)/2 − dz² is +0.01, with z along the axis of Vzz. These counts move charge from anions to cations, so they compare only between sites with like neighbours, and to about 0.03 electron. A positive imbalance makes Vzz more positive, but uneven p orbitals, which aren't counted, often outweigh it.", "The gradient at Pt1 and Pt2 is what is left of large parts that cancel.", "At Sc, Si1 and Si2, a coarser mesh of k-points may change the gradient by up to a quarter, or by 0.04 × 10²¹ V/m² where it is small.", "We haven't compared a gradient at Pt1 and Pt2 with measurement, so the known error doesn't cover it.", "Where the asymmetry is near 1, Vzz's sign and axis say little."]}, "run_times": {"this_property": ["r²SCAN single point with electric field gradients (12 atoms, 1,080 k-points): 94 s on 4 vCPUs (Intel Xeon).", "r²SCAN single point with electric field gradients on a coarser k-mesh as a check (12 atoms, 486 k-points): 70 s on 4 vCPUs (Intel Xeon).", "r²SCAN single point (12 atoms, 486 k-points): 14 s on 16 vCPUs (AMD EPYC).", "Together these used 15 vCPU-minutes."]}}